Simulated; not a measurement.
{"formula": "MgGa2", "space_group": "P6_3/mmc", "property": "surface energy and work function", "of": {"face": "(0 0 0 1)", "termination": "half a plane of Mg, with Ga at 1.36 Å beneath it as cut"}, "method": {"name": "r²SCAN on a slab", "program": "dft", "known_error": "In our r²SCAN tests, work functions were 0.2 eV too low on average and up to 0.7 (37 faces of 16 crystals), and five elements' mean surface energies within 21% of measurement; compounds' are untested."}, "notes": ["The surface stress is rough: in our test on one face of a metal, it went from 0.8 to 1.9 N/m with the mesh and the thickness.", "The cut leaves half of one plane on each side, and a face that ends in a whole plane can have very different values.", "The cut breaks 37.8 Mg–Ga (2.82 to 3.25 Å), 6.3 Ga–Ga (2.73 Å) and 6.3 Mg–Mg (3.47 Å) bonds per nm², for the two new faces together.", "The slab is bare and stoichiometric. A learned potential (PET-OMat) chose its cut and starting positions, from which r²SCAN relaxed it. A reconstruction may have been missed, and no other thickness was tried."], "structure": {"cell": {"a": 4.283, "c": 6.937}, "sites": [["Mg", "2b", 0, 0, 0.25], ["Ga", "4f", "1/3", "2/3", 0.0533]], "relaxed_in": "r²SCAN", "starting_structure": "a measured one from the Crystallography Open Database", "slab": {"atoms": 24, "thickness_A": 13.9, "surface_cell": {"a": 4.28, "b": 7.42, "gamma": 90.0}}}, "values": {"surface_energy_J_per_m2": 0.89, "work_function_eV": 3.68, "tensile_surface_stress_averaged_over_directions_N_per_m": 0.8, "outer_atoms_move_out_from_slab_middle_A": {"Mg": -0.22}}, "ground_state": {"method": "r²SCAN", "program": "dft", "energy_above_hull_meV_per_atom": 0, "magnetic_order": "none"}, "notes_on_the_results": {"notes": ["Another cut of this face gives 0.82 J/m², as the mean of its two sides."]}, "run_times": {"this_property": ["The learned potential PET-OMat, first guess at the structure, which DFT may not use (6 atoms): 10 s on 4 vCPUs (AMD EPYC).", "The learned potential PET-OMat, screening and relaxations of candidate slabs, 3 runs (at most 112 atoms): from 31 s (1 face) to 9.3 min (12 faces) on 16 vCPUs, summing to 11 min.", "r²SCAN relaxation in a fixed cell, 6 runs (cell with vacuum): from 10 s (12 atoms, 81 k-points, 4 steps) to 57 s (30 atoms, 36 k-points, 7 steps) on 16 vCPUs (AMD EPYC), summing to 3.6 min.", "r²SCAN single point, 6 runs: from 18 s (12 atoms, 1,040 k-points) to 56 s (24 atoms, 104 k-points, cell with vacuum) on 16 vCPUs (AMD EPYC), summing to 3.4 min.", "r²SCAN single point, 4 runs: from 16 s (6 atoms, 1,690 k-points) to 80 s (6 atoms, 2,028 k-points) on 4 vCPUs (AMD EPYC), summing to 3.0 min.", "Together these used 4.9 vCPU-hours.", "These runs were for 6 cuts of its faces together."]}}